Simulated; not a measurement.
{"formula": "SrCaAu2Ga2", "space_group": "P-3m1", "property": "relaxed structure and formation energy", "method": {"name": "r²SCAN", "program": "our DFT code", "known_error": "On alloys and other crystals with few anions or none in our tests, it missed measured formation enthalpies by 0.05 eV per atom and volumes by 1.5% on average. Its competing phases and elements may have used any of our builds. Put on one zero, their energies agreed within 0.13 meV per atom in nine of ten, but about one magnetic run in fifty ended in another state."}, "notes": ["A learned potential took the relaxation's first steps, and DFT finished it. No distortion of lower symmetry was looked for, except any that an order of spins or orbitals brings, so the crystal may be unstable against one.", "The values with spin–orbit coupling rest on a further run, with no atom moved. All the others leave it out. In our tests on six compounds, our DFT code and VASP differed by 0.01 eV per atom on average in the coupling's effect on the formation energy.", "The hull is built from a list of measured and predicted phases of these elements, in the same method. Most of those were relaxed by a learned potential and then loosely by DFT, which in a few left the potential's cell as it was.", "In our tests the cohesive energies of 22 transition metals missed by 0.4 eV per atom on average, and a compound carries its elements' errors in proportion.", "The states at the Fermi level are averaged over about 0.1 eV.", "The formation energy is relative to fcc Sr (ferromagnetic in r²SCAN, unlike the real metal; the moments lower that metal by about 8 meV per Sr atom), fcc Ca, fcc Au and α-Ga.", "Our list of phases has no other structure of this formula, so none was compared."], "values": {"formation_energy_eV_per_atom": -0.727, "energy_above_hull_meV_per_atom": 24, "cohesive_energy_eV_per_atom": 3.46, "band_gap_eV": 0.0, "states_at_fermi_level_per_eV_per_atom": 0.51, "unenhanced_sommerfeld_coefficient_mJ_per_K2_per_mol_of_atoms": 1.19, "density_g_per_cm3": 7.89, "volume_Å3_per_atom": 23.19, "magnetic_order": "none", "formation_energy_with_spin_orbit_eV_per_atom": -0.746, "band_gap_with_spin_orbit_eV": 0.0, "states_at_fermi_level_with_spin_orbit_per_eV_per_atom": 0.51, "dimensions_of_bonding": 3, "is_polar": false, "nearest_neighbours_Å": {"Au–Ga": 2.63, "Ca–Ga": 3.13, "Sr–Au": 3.41}, "neighbours": {"Sr": "6 Au at 3.41 Å, 6 Ga at 3.42 Å and 2 Ca at 3.87 Å", "Ca": "6 Ga at 3.13 Å, 6 Au at 3.13 Å and 2 Sr at 3.87 Å", "Au": "4 Ga (3 at 2.63 and 1 at 3.38 Å), 3 Ca at 3.13 Å and 3 Sr at 3.41 Å", "Ga": "4 Au (3 at 2.63 and 1 at 3.38 Å), 3 Ca at 3.13 Å and 3 Sr at 3.42 Å"}, "lowest_mixture_of_other_formulas": [{"formula": "SrAuGa", "space_group": "Imm2", "share_of_atoms": 0.5, "formation_energy_eV_per_atom": -0.726, "structure_is_from": "OQMD"}, {"formula": "CaAuGa", "space_group": "Imm2", "share_of_atoms": 0.5, "formation_energy_eV_per_atom": -0.776, "structure_is_by_analogy": true}], "energy_above_that_mixture_meV_per_atom": 24}, "structure": {"cell": {"a": 4.558, "c": 7.732}, "sites": [["Sr", "1a", 0, 0, 0], ["Ca", "1b", 0, 0, 0.5], ["Au", "2d", "1/3", "2/3", 0.2809], ["Ga", "2d", "1/3", "2/3", 0.7185]], "relaxed_in": "r²SCAN", "before_relaxation": {"source": "a calculated one from the Alexandria database", "space_group": "P-3m1", "cell": {"a": 4.594, "c": 7.842}, "sites": [["Sr", "1a", 0, 0, 0], ["Ca", "1b", 0, 0, 0.5], ["Au", "2d", "1/3", "2/3", 0.2774], ["Ga", "2d", "1/3", "2/3", 0.722]]}}, "notes_on_the_results": {"notes": ["The CaAuGa in the mixture lies 7 meV per atom below a measured form, which is in space group Pnma (COD 1510615).", "No lower state came from starting with parallel or opposed spins."]}, "run_times": {"relaxation_and_ground_state": ["The learned potential PET-MAD, first guess at the structure, which DFT may not use (6 atoms): 9 s on 4 vCPUs (AMD EPYC).", "Our DFT code, r²SCAN single point, 9 runs: from 9 s (6 atoms, 75 k-points, spin-polarised) to 28 s (12 atoms, 144 k-points, spin-polarised, light settings) on 4 vCPUs (Intel Xeon), summing to 2.3 min.", "Our DFT code, r²SCAN single point, 2 runs (12 atoms, 144 k-points, spin-polarised, light settings): 11 to 19 s each on 16 vCPUs (Intel Xeon).", "Our DFT code, r²SCAN relaxation (6 atoms, 320 k-points, 5 steps): 12 s on 4 vCPUs (Intel Xeon).", "Our DFT code, r²SCAN single point with band energies (6 atoms, 375 k-points, bands at 202 k-points): 16 s on 4 vCPUs (Intel Xeon).", "Our DFT code, r²SCAN single point with density of states (6 atoms, 196 k-points, 1,568-point k-mesh for the density of states): 16 s on 4 vCPUs (Intel Xeon).", "Our DFT code, r²SCAN+SOC single point with density of states (6 atoms, 196 k-points, 1,568-point k-mesh for the density of states): 15 s on 16 vCPUs (Intel Xeon).", "Together these used 25 vCPU-minutes."]}}